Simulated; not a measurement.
{"formula": "YCo2Sb2", "space_group": "P4/nmm", "property": "optical response and colour of a metal", "method": {"name": "r²SCAN", "program": "dft", "known_error": "In our tests on 21 metals, its reflectance near 633 nm missed the measured one by 4 percentage points in the median, but by 19 to 28 in copper, TiN and AuAl₂, and in an earlier test by 38 in VN."}, "notes": ["The spectrum is that of independent particles, without local fields or spin–orbit coupling. The free electrons' damping isn't calculated, but taken as 0.1 eV. The transitions between bands are smeared by 0.1 eV, and their lifetimes, which would smooth peaks and dips, are left out.", "A reflectance is a flat surface's at normal incidence, and the colour is that of its mirror reflection in daylight. They and ε are means over polarisations. The film is free-standing and has that mean ε, and the sunlight is AM1.5G. The sphere is far smaller than the wavelength, and a value for a range is a mean over photon energy. The dip is the lowest clear local minimum from 390 to 750 nm, and its place is only rough.", "These are the figures of the magnetic order that is given, and can change much with that order. The plasma energy and colour can be far off if the moments are false.", "The lowest plasmon is taken as the first energy at which ε₁ rises through zero with an ε₂ under 2, or under 5 if that zero is sharp. The strongest peak of energy loss can lie far higher. Over 8 eV ε₁ often grazes zero, so the plasmon can be many eV wide, and another zero could have counted. Its energy hasn't been tested against measurement.", "The remaining notes are on the crystal's structure and ground state.", "r²SCAN puts the magnetic metals Cr, Fe and Co too low in energy beside many of their compounds, so one that has been made can seem unstable, most of all where that element is among its competing phases.", "r²SCAN can give a metal moments that are too large, or that the real one lacks, and can choose the wrong order."], "caution": "The crystal's structure or ground state is in some doubt; see the notes after the results.", "values": {"unscreened_plasma_energy_of_free_electrons_eV": 4.04, "least_unscreened_plasma_energy_over_polarisations_eV": 3.27, "polarisation_of_plasmon_and_onset": "across c", "lowest_plasmon_eV": 16.9, "interband_onset_eV": null, "reflectance_percent": {"450 nm": 42, "550 nm": 42, "633 nm": 46, "650 nm": 46}, "permittivity_at_633_nm": {"ε1": 2.5, "ε2": 15}, "dip_in_reflectance": {"wavelength_nm": 500, "reflectance_percent": 38}, "interband_ε2": {"0.5 eV": 34, "0.75 eV": 29, "1 eV": 22, "1.25 eV": 18, "1.5 eV": 17, "2 eV": 14, "3 eV": 12, "5 eV": 10}, "colour_CIELAB": {"L*": 71, "a*": 4, "b*": 2, "C*": 4}, "sunlight_absorbed_by_an_opaque_piece_percent": 50, "daylight_through_a_10_nm_film_percent": 34, "width_of_hyperbolic_range_eV": 0.0, "absorption_of_a_small_sphere_in_water_um2_per_um3": {"400 to 700 nm": 16, "700 to 1350 nm": 7.6}, "mean_interband_ε2_from_800_to_2500_nm": 23}, "structure": {"origin_choice": 2, "cell": {"a": 4.36, "c": 9.865}, "sites": [["Y", "2c", 0.25, 0.25, 0.2393], ["Co", "2a", 0.75, 0.25, 0], ["Co", "2c", 0.25, 0.25, 0.62], ["Sb", "2b", 0.75, 0.25, 0.5], ["Sb", "2c", 0.25, 0.25, 0.8686]], "relaxed_in": "r²SCAN", "starting_structure": "a guess, made by putting other elements into a structure that a learned potential had relaxed, and scaling its cell"}, "ground_state": {"method": "r²SCAN", "program": "dft", "energy_above_hull_meV_per_atom": 207, "magnetic_order": "ferromagnetic", "kind_of_order_is_decided_in_this_method": false}, "notes_on_the_results": {"notes": ["The free electrons' plasma energy is 4.04 eV (4.4 across c and 3.3 along c). The plasmon is given for light polarised across c, where the crystal conducts best. That polarisation's ε₁ first rises through zero at 1.33 eV, but with an ε₂ of 15 that is too damped to count as a plasmon. The lowest zero that is sharp, or has little loss, is the plasmon at 16.90 eV.", "For light polarised across c, the ε₂ of the transitions between bands is already over 1 at 0.3 eV, the lowest energy that is looked at, so no onset is given. A clear window, in which it stays under 1 just above the plasmon, is looked for only where the plasmon lies under 5 eV.", "At 633 nm, by axis, ε is 3.8 + 15i across c and −0.14 + 14i along c. Depending on the polarisation, it reflects 45% across c and 48% along c, a contrast of 2 points by the unrounded values.", "The absorption of a small sphere of it in water has no strong, clear peak between 0.5 and 5 eV, but rises to 47 μm² per μm³ by 5 eV. The sphere's plasmon needs ε₁ near −3.5 and a small ε₂.", "From 4.88 eV to 5.88 eV, ε₁ is negative for one polarisation and positive for another, and that is the widest of several such stretches. But to count as hyperbolic it has to be larger in size than ε₂ in both, and no such range is 0.05 eV wide. Within that stretch it comes nearest at 5.20 eV, where ε is −1.3 + 10i across c and 1.5 + 7.3i along c.", "The remaining notes are on the crystal's structure and ground state.", "The magnetic order is undecided, since the lowest states are too close to rank with confidence."]}, "run_times": {"this_property": ["r²SCAN single point with independent-particle optics (10 atoms, 512 k-points, 163 bands, k·p interpolation between the k-points, spin-polarised): 45 s on 16 vCPUs (AMD EPYC)."]}}